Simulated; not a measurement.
{"formula": "Ca6Ni5O15", "space_group": "P2_1", "property": "surface energy and band edges", "of": {"face": "(0 0 1)", "termination": "half a plane of O, with NiO at 1.09 Å, half a plane of O at 1.18 Å and Ca at 1.29 Å beneath it as cut"}, "method": {"name": "r²SCAN+U (U = 2.4 eV on Ni) on a slab", "program": "dft"}, "notes": ["The cut isn't flat, but goes round some atoms.", "The cut breaks 19.7 Ca–O (2.33 to 2.91 Å) and 9.9 Ni–O (1.90 to 2.05 Å) bonds per nm², for the two new faces together.", "In the slab, the orbitals that have a U started from the crystal's own filling. The free atoms were slightly shaken. The outer ions' other fillings weren't searched, and one may lie lower.", "The slab is bare and stoichiometric. A learned potential (PET-OMat) chose its cut and starting positions, from which r²SCAN+U relaxed it.", "The remaining notes are on the crystal's structure and ground state.", "In our tests on oxides, the gap in r²SCAN with a U missed measured ones by 0.5 eV on average, and was about as often too wide as too narrow.", "r²SCAN+U can choose the wrong magnetic order, or give one to a crystal that really has none.", "With a U, an order of the d orbitals can distort a crystal far more than it really does."], "caution": "Some of these results are doubtful; see the notes after them.", "structure": {"cell": {"a": 6.655, "b": 9.138, "c": 9.783, "beta": 95.17}, "sites": [["Ca", "2a", 0.001, 0, 0.2449], ["Ca", "2a", 0.1857, 0.3003, 0.099], ["Ca", "2a", 0.1928, 0.8047, 0.5918], ["Ca", "2a", 0.3554, 0.969, 0.9243], ["Ca", "2a", 0.3571, 0.475, 0.4283], ["Ca", "2a", 0.4953, 0.3386, 0.7556], ["Ni", "2a", 0.0004, 0.6485, 0.2513], ["Ni", "2a", 0.1976, 0.6427, 0.0511], ["Ni", "2a", 0.2028, 0.1513, 0.5512], ["Ni", "2a", 0.3989, 0.1534, 0.3499], ["Ni", "2a", 0.4034, 0.6446, 0.8533], ["O", "2a", 0.0738, 0.6216, 0.4395], ["O", "2a", 0.0766, 0.1215, 0.9356], ["O", "2a", 0.1517, 0.249, 0.3805], ["O", "2a", 0.1531, 0.7393, 0.8777], ["O", "2a", 0.1581, 0.2952, 0.679], ["O", "2a", 0.1644, 0.7903, 0.18], ["O", "2a", 0.2101, 0.5282, 0.2076], ["O", "2a", 0.2167, 0.0318, 0.7055], ["O", "2a", 0.2606, 0.4771, 0.9466], ["O", "2a", 0.2785, 0.9949, 0.4393], ["O", "2a", 0.3405, 0.0615, 0.1566], ["O", "2a", 0.3402, 0.5704, 0.6726], ["O", "2a", 0.4676, 0.7027, 0.0377], ["O", "2a", 0.473, 0.2139, 0.55], ["O", "2a", 0.4928, 0.3166, 0.2603]], "relaxed_in": "r²SCAN+U (U = 2.4 eV on Ni)", "starting_structure": "a guess, made by putting other elements into another crystal's structure, and relaxing or resizing it with learned potentials", "slab": {"atoms": 104, "thickness_A": 19.5, "surface_cell": {"a": 6.66, "b": 9.14, "gamma": 90.0}}}, "values": {"surface_energy_J_per_m2": null, "ionisation_energy_eV": null, "electron_affinity_eV": null}, "ground_state": {"method": "r²SCAN+U", "program": "dft", "energy_above_hull_meV_per_atom": 30, "magnetic_order": "antiferromagnetic", "kind_of_order_is_decided_in_this_method": false}, "notes_on_the_results": {"notes": ["The slab, or the cell that it's set against, may not have kept the crystal's state of spins and orbitals. So its figures are unreliable, and none is given as a value.", "The remaining notes are on the crystal's structure and ground state.", "The crystal's relaxation began in space group R32 with 26 atoms in the primitive cell, and didn't keep that symmetry.", "Against the structure on which the magnetic orders were first compared, the lowest one's relaxation shifts atoms by up to 0.12 Å."], "on_the_method": {"known_error": "None applies, since it gives no value."}}, "run_times": {"this_property": ["The learned potential PET-OMat, first guess at the structure, which DFT may not use (52 atoms): 14 s on 4 vCPUs (AMD EPYC).", "The learned potential PET-OMat, screening and relaxations of candidate slabs, 6 runs: from 7 s (at most 96 atoms) to 11 min (at most 200 atoms, 12 faces) on 16 vCPUs, summing to 16 min.", "r²SCAN+U single point, 15 runs (spin-polarised): from 64 s (52 atoms, 36 k-points) to 16 min (156 atoms, 8 k-points, cell with vacuum) on 16 vCPUs (AMD EPYC), summing to 91 min.", "r²SCAN+U single point, 2 runs (spin-polarised): 9.1 min (52 atoms, 450 k-points) and 63 min (156 atoms, 45 k-points, cell with vacuum) on 32 vCPUs (Intel Xeon).", "r²SCAN+U relaxation in a fixed cell, 10 runs (spin-polarised): from 2.1 min (52 atoms, 32 k-points, 6 steps) to 23 min (156 atoms, 8 k-points, cell with vacuum, 15 steps) on 16 vCPUs (AMD EPYC), summing to 92 min.", "r²SCAN+U single point with band energies, 3 runs (spin-polarised): from 37 s (52 atoms, 16 k-points, bands at 1 k-point) to 21 min (156 atoms, 15 k-points, bands at 17 k-points, cell with vacuum) on 16 vCPUs (AMD EPYC), summing to 40 min.", "HSE06 single point with band energies (52 atoms, 16 k-points, bands at 4 k-points, spin-polarised): 2.7 min on 32 vCPUs (AMD EPYC).", "HSE06 single point, unfinished (104 atoms, 6 k-points, spin-polarised, cell with vacuum): 20 h on 32 vCPUs (AMD EPYC).", "r²SCAN+U single point, out of memory (156 atoms, 45 k-points, spin-polarised, cell with vacuum): 93 s on 32 vCPUs (Intel Xeon).", "Together these used 744 vCPU-hours.", "These runs were for 4 cuts of its faces together."]}}